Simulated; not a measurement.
{"material": "amorphous Zn₅₅In₁₆Sn₁₅Si₁₄ oxide", "family": "amorphous oxide semiconductors", "design": {"base": "Zn", "second": "Si", "second_percent": 14, "third": "In", "third_percent": 16, "fourth": "Sn", "fourth_percent": 15}, "nominal_atomic_percent": {"In": 6.75, "O": 57.81, "Si": 5.91, "Sn": 6.33, "Zn": 23.21}, "method": "One cell of this glass, which learned potentials quenched from the melt and DFT then relaxed. One cell's values scatter about the glass's. Springs kept the hot anions from pairing. So fast a quench leaves more disorder than a real glass has, and the composition may really crystallise or unmix. VASP then calculated the cells in r²SCAN+rVV10 at one k-point, without spin. A cell counts as relaxed if no force is over 0.15 eV/Å. A learned potential proposes how the ions follow a strain or a field, and directions in which it slides are pinned. That can leave one cell's modulus a fifth too high. The moduli are Voigt's averages, an upper bound. Neighbours are counted within 1.32 times the cation's usual distance to its three nearest anions, and their means are over the cations. The mean bond length averages each kind of bond's median. The formation energy is from the elements' crystals and molecules, whose runs had their own cutoff and k-meshes, with no correction. The electrons' responses are plain r²SCAN's. ε∞ is from our DFT code, by perturbation theory on a 3×3×3 mesh, with the cells as VASP had relaxed them. The ions' part of κ is VASP's, with Born charges from a finite field at one k-point. The spectrum is VASP's, of independent electrons on a 3×3×3 mesh, with the empty bands raised by HSE06's shift. Tauc's line is fitted where α is 30,000 to 200,000 per cm, and no gap is given where it ends well below the cells' lowest transitions. The index is at 633 nm, from our DFT code's ε∞, with that spectrum's dispersion.", "check_against_measurements": {"summary": "Against measurements on dense films and bulk glasses of oxides and oxynitrides, this method's mean error, and its root-mean-square error in a change, were: density 1% low and 5% (45 cases); Young's modulus 18% low and 21% (29 cases); index 1% high and 3% (34 cases); dielectric constant κ 3% low and 37% (76 cases); Tauc gap 13% low and 23% (31 cases, and 1 with no value). Over amorphous materials of all sorts, they were 1% high and 2% for 50 bond lengths, and 1% high and 13% for 53 coordination numbers. No formation energy or thermal conductivity was compared. Those cases had ε∞ from VASP's finite field at one k-point, so the index and κ with our DFT code's ε∞ haven't been compared with measurements.", "properties": {"density": {"bar": "met", "least_change_taken_as_resolved": "12%"}, "Young's modulus": {"bar": "missed, with an error in a change of 21% (23% among films), against a bar of 11% and 64% for predicting no change", "least_change_taken_as_resolved": "26%"}, "refractive index": {"bar": "missed, with an error in a change of 4.1% among films, against a bar of 3.5% and 19% for predicting no change", "least_change_taken_as_resolved": "7%"}, "dielectric constant κ": {"bar": "missed, with an error in a change of 37% (45% among films), against a bar of 15% and 90% for predicting no change", "least_change_taken_as_resolved": "57%"}, "mean bond length": {"bar": "missed, with an error in a change of 2.7% among films, against a bar of 2% and 22% for predicting no change", "least_change_taken_as_resolved": "4%"}, "mean coordination number": {"bar": "missed, with an error in a change of 13% (15% among films), against a bar of 10% and 69% for predicting no change", "least_change_taken_as_resolved": "17%"}}}, "atoms_in_the_cell": {"In": 8, "O": 59, "Si": 6, "Sn": 6, "Zn": 23}, "density_g_per_cm3": 5.69, "youngs_modulus_gpa": 113.059, "mean_coordination": 4.86, "mean_bond_length_angstrom": 2.021, "formation_energy_ev_per_atom": -1.893, "static_dielectric_constant": 12.769, "refractive_index": 2.011, "bulk_modulus_gpa": 98.392, "shear_modulus_gpa": 43.202, "electronic_dielectric_constant": 3.885, "hse06_gap_between_levels_at_gamma_ev": 2.782, "failures": [], "structure_from_the_learned_potential": {"cubic_cell_side_angstrom": 10.763, "positions_angstrom": {"In": [[3.66, 6.06, 4.63], [9.03, 1.215, 10.59], [9.598, 6.697, 8.119], [4.553, 9.206, 7.019], [4.389, 0.559, 1.591], [7.476, 1.825, 7.761], [1.848, 0.24, 10.316], [2.41, 8.514, 1.906]], "O": [[8.391, 5.084, 0.464], [10.761, 8.54, 6.458], [8.434, 2.336, 1.458], [1.968, 6.389, 6.012], [7.641, 5.323, 8.601], [0.414, 3.779, 1.702], [6.61, 8.83, 0.318], [8.113, 1.037, 4.704], [5.583, 9.921, 5.387], [8.804, 7.773, 9.776], [6.199, 0.688, 0.497], [9.442, 7.814, 1.562], [3.134, 1.629, 9.291], [5.252, 3.726, 0.322], [3.874, 1.766, 6.684], [0.844, 10.11, 8.621], [5.559, 2.468, 8.464], [2.573, 1.519, 1.099], [2.266, 4.397, 9.912], [8.809, 9.193, 4.073], [8.226, 0.177, 8.875], [9.964, 3.471, 4.477], [1.26, 3.749, 6.6], [0.663, 7.55, 8.751], [3.587, 9.642, 0.234], [4.707, 7.22, 6.206], [0.582, 9.805, 0.845], [0.757, 8.566, 3.346], [3.338, 7.215, 9.155], [7.577, 4.166, 3.4], [6.991, 5.851, 5.227], [3.812, 7.1, 1.095], [4.919, 10.677, 8.351], [10.107, 4.664, 9.329], [3.145, 4.101, 1.894], [2.466, 8.927, 6.897], [8.503, 10.371, 1.237], [3.266, 7.908, 3.865], [5.05, 5.167, 7.735], [10.011, 6.309, 4.315], [6.119, 9.976, 2.649], [6.905, 3.057, 6.084], [9.707, 5.175, 6.697], [1.953, 2.643, 3.702], [9.484, 2.052, 7.036], [0.879, 0.914, 5.931], [8.094, 2.934, 9.543], [3.821, 4.062, 5.19], [1.598, 5.253, 3.585], [3.143, 10.371, 2.97], [5.999, 6.348, 10.645], [5.455, 2.084, 2.845], [1.111, 6.985, 0.978], [10.596, 0.68, 3.166], [5.199, 5.324, 3.263], [8.09, 7.7, 6.96], [5.917, 8.167, 8.477], [0.172, 1.727, 9.832], [7.22, 6.776, 2.639]], "Si": [[4.316, 1.397, 8.208], [8.518, 4.484, 9.728], [6.887, 10.171, 1.238], [1.042, 8.773, 7.693], [1.732, 3.901, 2.658], [6.784, 5.588, 3.605]], "Sn": [[10.017, 1.494, 4.966], [0.505, 5.098, 5.331], [6.408, 6.576, 7.121], [9.98, 9.608, 2.506], [4.767, 8.017, 10.298], [7.77, 7.011, 0.714]], "Zn": [[0.665, 3.561, 10.491], [10.516, 3.6, 7.735], [8.34, 4.319, 5.531], [4.752, 5.42, 1.318], [9.24, 7.816, 5.289], [7.207, 10.085, 4.446], [4.507, 9.372, 3.967], [9.342, 3.624, 2.494], [3.252, 6.279, 7.517], [5.701, 4.52, 9.419], [2.308, 2.369, 5.759], [2.312, 6.181, 10.504], [1.704, 0.906, 2.832], [0.052, 6.713, 2.612], [6.598, 2.658, 1.175], [4.238, 3.372, 3.459], [6.841, 2.345, 4.176], [7.618, 9.132, 8.855], [0.131, 0.903, 7.798], [5.043, 3.499, 6.566], [10.674, 8.137, 10.644], [3.381, 3.067, 10.748], [1.619, 8.298, 5.095]]}}, "structure_relaxed_by_dft": {"cubic_cell_side_angstrom": 10.742, "positions_angstrom": {"In": [[3.653, 6.06, 4.632], [9.012, 1.206, 10.557], [9.602, 6.712, 8.081], [4.519, 9.171, 7.019], [4.38, 0.553, 1.587], [7.462, 1.817, 7.733], [1.848, 0.242, 10.294], [2.411, 8.492, 1.904]], "O": [[8.382, 5.077, 0.465], [10.688, 8.47, 6.512], [8.435, 2.326, 1.448], [1.952, 6.383, 6.014], [7.616, 5.31, 8.576], [0.406, 3.805, 1.687], [6.592, 8.802, 0.332], [8.096, 1.035, 4.743], [5.57, 9.91, 5.41], [8.795, 7.757, 9.74], [6.192, 0.687, 0.493], [9.421, 7.802, 1.565], [3.104, 1.63, 9.242], [5.239, 3.704, 0.327], [3.882, 1.718, 6.645], [0.847, 10.074, 8.629], [5.545, 2.459, 8.444], [2.576, 1.525, 1.086], [2.279, 4.405, 9.837], [8.798, 9.181, 4.082], [8.219, 0.169, 8.834], [9.948, 3.47, 4.47], [1.272, 3.743, 6.591], [0.695, 7.511, 8.771], [3.591, 9.638, 0.228], [4.697, 7.201, 6.189], [0.594, 9.79, 0.858], [0.751, 8.539, 3.352], [3.335, 7.247, 9.101], [7.546, 4.154, 3.382], [6.983, 5.848, 5.223], [3.803, 7.091, 1.07], [4.91, 10.637, 8.353], [10.097, 4.663, 9.315], [3.138, 4.109, 1.88], [2.434, 8.938, 6.853], [8.494, 10.346, 1.232], [3.274, 7.896, 3.845], [5.022, 5.15, 7.737], [9.964, 6.265, 4.289], [6.112, 9.959, 2.659], [6.886, 3.068, 6.077], [9.693, 5.174, 6.691], [1.939, 2.65, 3.693], [9.474, 2.062, 7.031], [0.885, 0.893, 5.935], [8.08, 2.926, 9.514], [3.804, 4.057, 5.187], [1.602, 5.262, 3.581], [3.127, 10.352, 2.963], [5.989, 6.324, 10.617], [5.436, 2.064, 2.842], [1.117, 6.973, 0.978], [10.563, 0.679, 3.169], [5.179, 5.321, 3.262], [8.053, 7.702, 6.949], [5.908, 8.146, 8.461], [0.181, 1.725, 9.801], [7.203, 6.774, 2.629]], "Si": [[4.307, 1.378, 8.184], [8.504, 4.48, 9.701], [6.877, 10.146, 1.237], [1.041, 8.736, 7.699], [1.725, 3.91, 2.647], [6.768, 5.586, 3.6]], "Sn": [[10.006, 1.5, 4.97], [0.504, 5.089, 5.322], [6.386, 6.556, 7.123], [9.959, 9.589, 2.51], [4.769, 8.01, 10.264], [7.755, 7.006, 0.701]], "Zn": [[0.674, 3.576, 10.46], [10.51, 3.594, 7.731], [8.328, 4.311, 5.532], [4.744, 5.413, 1.312], [9.185, 7.762, 5.262], [7.194, 10.06, 4.475], [4.505, 9.368, 3.968], [9.311, 3.643, 2.482], [3.235, 6.199, 7.52], [5.705, 4.481, 9.402], [2.32, 2.359, 5.75], [2.297, 6.189, 10.447], [1.69, 0.911, 2.82], [0.053, 6.678, 2.599], [6.593, 2.656, 1.184], [4.234, 3.369, 3.452], [6.822, 2.332, 4.178], [7.632, 9.102, 8.753], [0.131, 0.899, 7.801], [5.024, 3.491, 6.561], [10.649, 8.127, 10.625], [3.375, 3.068, 10.711], [1.615, 8.301, 5.081]]}}, "run_times": ["r²SCAN response to a field in our DFT code, 4 runs (97 to 102 atoms): 27 to 32 s each on one H100."]}